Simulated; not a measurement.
{"formula": "BiTeO4", "space_group": "C2/c", "property": "optical response and colour of a metal", "method": {"name": "r²SCAN", "program": "dft", "known_error": "In our tests on 21 metals, its reflectance near 633 nm missed the measured one by 4 percentage points in the median, but by 19 to 28 in copper, TiN and AuAl₂, and in an earlier test by 38 in VN."}, "notes": ["The spectrum is that of independent particles, without local fields or spin–orbit coupling. The free electrons' damping isn't calculated, but taken as 0.1 eV. The transitions between bands are smeared by 0.1 eV, and their lifetimes, which would smooth peaks and dips, are left out.", "A reflectance is a flat surface's at normal incidence, and the colour is that of its mirror reflection in daylight. They and ε are means over polarisations. The film is free-standing and has that mean ε, and the sunlight is AM1.5G. The sphere is far smaller than the wavelength, and a value for a range is a mean over photon energy. The dip is the lowest clear local minimum from 390 to 750 nm, and its place is only rough.", "The lowest plasmon is taken as the first energy at which ε₁ rises through zero with an ε₂ under 2, or under 5 if that zero is sharp. The strongest peak of energy loss can lie far higher."], "values": {"unscreened_plasma_energy_of_free_electrons_eV": 2.46, "least_unscreened_plasma_energy_over_polarisations_eV": 1.28, "polarisation_of_plasmon_and_onset": "in the direction in which the crystal conducts best", "lowest_plasmon_eV": 1.59, "interband_onset_eV": null, "width_of_clear_window_above_plasmon_eV": 1.07, "reflectance_percent": {"450 nm": 17, "550 nm": 16, "633 nm": 12, "650 nm": 11}, "permittivity_at_633_nm": {"ε1": 4.2, "ε2": 0.69}, "dip_in_reflectance": {"wavelength_nm": 730, "reflectance_percent": 8}, "interband_ε2": {"0.5 eV": 9.6, "0.75 eV": 8.3, "1 eV": 2.7, "1.25 eV": 1.2, "1.5 eV": 0.71, "2 eV": 0.66, "3 eV": 2.1, "5 eV": 3.2}, "colour_CIELAB": {"L*": 46, "a*": -4, "b*": -4, "C*": 6}, "sunlight_absorbed_by_an_opaque_piece_percent": 73, "daylight_through_a_10_nm_film_percent": 83, "width_of_hyperbolic_range_eV": 0.49, "absorption_of_a_small_sphere_in_water_um2_per_um3": {"400 to 700 nm": 5.0, "700 to 1350 nm": 16}, "mean_interband_ε2_from_800_to_2500_nm": 4.2}, "structure": {"cell": {"a": 12.359, "b": 5.041, "c": 5.734, "beta": 102.97}, "sites": [["Bi", "4e", 0, 0.2216, 0.25], ["Te", "4c", 0.25, 0.25, 0], ["O", "8f", 0.0953, 0.0844, 0.9631], ["O", "8f", 0.1918, 0.51, 0.214]], "relaxed_in": "r²SCAN", "starting_structure": "a calculated one from the Alexandria database"}, "ground_state": {"method": "r²SCAN", "program": "dft", "energy_above_hull_meV_per_atom": 135, "magnetic_order": "none"}, "notes_on_the_results": {"notes": ["The free electrons' plasma energy is 2.46 eV (3.3 along c, 2.3 along b and 1.3 perpendicular to the bc plane). The plasmon is given for light polarised in the direction in which the crystal conducts best. With the transitions between bands, the lowest plasmon lies at 1.59 eV, where that polarisation's ε₁ rises through zero and ε₂, with the free electrons' part, is 0.43.", "Up to 8 eV, the mean ε₂ of the transitions between bands has local peaks of 3.5 at 3.5 eV and 6.8 at 6.2 eV. For light polarised in the direction in which the crystal conducts best, the ε₂ of the transitions between bands is already over 1 at 0.3 eV, the lowest energy that is looked at, so no onset is given. But it falls under 1 higher up. Counting only energies below 5 eV, it stays there longest from 1.09 eV, and that stretch ends at 2.66 eV. It stays under 1 from the plasmon up to 2.66 eV, which is a clear window of 1.07 eV.", "At 633 nm, by axis, ε is 2.6 + 0.76i at 5° from c, 4.4 + 0.62i along b and 5.7 + 0.67i nearly perpendicular to the bc plane. Depending on the polarisation, the reflectance runs from 6 to 17%, a contrast of 11 points.", "Between 0.5 and 5 eV, a small sphere of it in water absorbs with its most prominent peak at 1.30 eV, where its cross-section for each volume is 56 μm² per μm³ and ε is −3.4 + 0.92i for the polarisation that absorbs most. The sphere's plasmon needs ε₁ near −3.5 and a small ε₂.", "From 1.04 eV to 1.53 eV the crystal is hyperbolic: ε₁ is negative for one polarisation and positive for another, and in both larger in size than ε₂. The loss matters least at 1.40 eV, where ε is −2.0 + 0.69i at 6° from c and 4.0 + 1.4i nearly perpendicular to the bc plane. Its lower end is set by the positive ε₁, and just beyond it ε is 2.8 + 2.9i nearly perpendicular to the bc plane. Its upper end is set by the negative ε₁, and just beyond it ε is −0.49 + 0.49i at 6° from c.", "The remaining notes are on the crystal's structure and ground state.", "The crystal lies 135 meV per atom above another structure of this formula, one from the Materials Project in space group Cc."]}, "run_times": {"this_property": ["r²SCAN single point with independent-particle optics (12 atoms, 360 k-points, 180-point k-mesh for the optics, 110 bands, k·p interpolation between the k-points): 30 s on 16 vCPUs (AMD EPYC)."]}}